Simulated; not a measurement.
{"formula": "Sr3P6O6N8", "space_group": "P-3", "property": "point defect", "of": {"defect": "interstitial H"}, "method": {"name": "HSE06 supercell at one k-point, with the atoms held where r²SCAN left them after a search in PBEsol, and corrected for its size", "program": "VASP 6.6.1, with our DFT code for the band gap and the permittivities, and pydefect 0.10.1 for the correction", "known_error": "Hydrogen's levels were 0.09 eV from measured ones on average in eight semiconductors, though in wide gaps it came out deep where a shallow state is also seen."}, "notes": ["Charges from +1 to −1 were calculated, in a supercell of 69 atoms whose images lie 9.5 Å apart. There, at one mean-value k-point, away from Γ, VASP relaxed eleven defect structures with PBEsol, and then, with r²SCAN, the best at each charge that the defect held. A relaxation stops, often at its first step in the second functional, once it is predicted to gain under 4 meV more in the first or 8 meV in the second, and that gain is counted. One that runs out of steps may have up to 50 meV left. The size correction (after Kumagai and Oba) uses a static permittivity of 9.9 to 12.9 by axis.", "Only its likeliest places were calculated, so a lower one may have been missed. Only the nearest neighbours are listed, so longer bonds may be left out.", "The remaining notes are on the crystal's structure and ground state.", "The gap in r²SCAN is typically 20 to 30% too narrow, by our tests."], "caution": "Some of these results are doubtful; see the notes after them.", "values": {"host_band_gap_eV": 6.01, "stable_charges": [1, -1], "transition_levels": [{"charges": "+1/-1", "above_valence_band_eV": 2.9, "below_conduction_band_eV": 3.11}]}, "structure": {"cell": {"a": 7.312, "c": 6.031}, "sites": [["Sr", "1a", 0, 0, 0], ["Sr", "2d", "1/3", "2/3", 0.1158], ["P", "6g", 0.176, 0.3982, 0.6104], ["O", "6g", 0.0739, 0.3641, 0.8387], ["N", "2d", "1/3", "2/3", 0.58], ["N", "6g", 0.0275, 0.3302, 0.3942]], "relaxed_in": "r²SCAN", "starting_structure": "a measured one from the Crystallography Open Database"}, "ground_state": {"method": "r²SCAN", "program": "our DFT code", "energy_above_hull_meV_per_atom": 0, "magnetic_order": "none"}, "notes_on_the_results": {"notes": ["VASP then ran HSE06 on four of the defect's structures and on the perfect cell, with the atoms held. Those are the states that were stable in r²SCAN or might become so, and the hybrid hasn't tested any other charge. The valence-band top is the perfect cell's highest level, moved by r²SCAN's step from its k-point to the true top, and the gap of 6.0 eV is HSE06's by our DFT code.", "As the Fermi level rises through the gap, the defect's charge goes from +1 to −1. (+1/−1) lies 2.90 eV above the valence-band top and 3.11 eV below the conduction-band bottom. It takes more than one electron at once (negative U), and there the charge 0 lies 1.52 eV higher.", "Counting from the valence-band top, the study from r²SCAN's energies, in the same gap, has (+1/−1) at 2.81 eV.", "At a charge of +1, it has 1 N at 1.03 Å. At a charge of −1, it has 1 P at 1.42 Å, and one P atom has moved 0.9 Å towards it.", "HSE06 often makes so wide a gap too narrow, by a few tenths of an eV or, in the widest, by over 2 eV, so levels may lie further from one edge or both than is given, and one just inside the true gap may be missed."]}, "run_times": {"this_property": ["Our DFT code, r²SCAN single point (23 atoms, 4×4×4 k-mesh): 12 s on 4 vCPUs (AMD EPYC).", "Our DFT code, HSE06 single point with band energies (23 atoms, 3×3×3 k-mesh, bands at 2 k-points): 49 s on 16 vCPUs (AMD EPYC).", "Our DFT code, r²SCAN single point with band energies (23 atoms, 80 k-points, bands at 4 k-points): 10 s on 4 vCPUs (AMD EPYC).", "Our DFT code, r²SCAN DFPT Γ-point phonons, permittivity and Born charges with their ground state (23 atoms, 4×4×4 k-mesh, further k-points of its own for the field's response): 53 s on 16 vCPUs (AMD EPYC).", "pydefect, finite-size charge corrections, 19 runs: 2 to 4 s each on 4 vCPUs (AMD EPYC), summing to 50 s.", "Its runs, timed or not, include those on the perfect crystal, and the semilocal search for the defect's structures."]}}